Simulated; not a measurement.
{"series": "exchange with a surface group, as the crystal changes (reaction: Si₂H₆(g) + Cl* → SiH₃* + SiH₃Cl(g); face: (001)-2×1; cover of the other sites: Cl)", "what_changes": "the crystal", "about": "These values are gathered from the members' own records, and the series may have further members that aren't given here. A pair of members is compared in the methods that have both. The methods disagree on it if two put it in opposite orders, each by more than any stated margin, and it's otherwise too close to tell if one is within that margin. Signs are counted likewise. A percentage is null where the mean size is within the margin. Agreement between methods doesn't show that they're right.", "quantities": [{"quantity": "the barrier from the lowest earlier minimum on the surface to the saddle, in eV", "methods_and_checks": [{"for": ["Ge, at a surface Ge atom"], "about": "Plane-wave PAW DFT on slabs in the DFT code, with no zero-point terms. A learned potential proposed the structures, r²SCAN+rVV10 converged them, and any other method is a single point on those. This sort of step hasn't been checked against measurements. Where 17 of our saddles' energies from the gas were set against experiments, mostly for small molecules on silicon and metals, r²SCAN+rVV10 was off by 0.38 eV on average (70% of their mean size), and too low in 16. On the same structures the error was 0.30 eV (55%) in rev-vdW-DF2, 0.28 eV (51%) in RPBE. RPBE has no dispersion term, so can put a state that dispersion binds, as it does a large adsorbed molecule, far too high. The methods' agreement is therefore also counted without it."}, {"for": ["Si, at a surface Si atom"], "about": "Plane-wave PAW DFT on slabs in the DFT code, with no zero-point terms. A learned potential proposed the structures, r²SCAN+rVV10 converged them, and any other method is a single point on those. This sort of step hasn't been checked against measurements. Where 17 of our saddles' energies from the gas were set against experiments, mostly for small molecules on silicon and metals, r²SCAN+rVV10 was off by 0.38 eV on average (70% of their mean size), and too low in 16. On the same structures the error was 0.30 eV (55%) in rev-vdW-DF2, 0.28 eV (51%) in RPBE. RPBE has no dispersion term, so can put a state that dispersion binds, as it does a large adsorbed molecule, far too high. The methods' agreement is therefore also counted without it. A value “on a cluster” is a hybrid's on the slab, corrected to the named method on a cluster that is cut from it, and so isn't independent of that hybrid's."}], "members": [{"member": "Ge, at a surface Ge atom", "r²SCAN+rVV10": 1.89, "HSE06-D3(BJ)": 1.92, "rev-vdW-DF2": 1.82, "RPBE": 2.63, "ωB97M-V": 2.02}, {"member": "Si, at a surface Si atom", "note": "Its own record lists a doubt.", "r²SCAN+rVV10": 2.37, "CCSD(T) on a cluster": 2.51, "HSE06-D3(BJ)": 2.33, "rev-vdW-DF2": 2.27, "RPBE": 3.18, "ωB97M-V": 2.37}], "agreement": {"margin": 0.03, "all methods but RPBE and CCSD(T) on a cluster": {"on_each_member's_sign": {"agree": 2, "disagree": 0}, "on_each_pair's_order": {"agree": 1, "disagree": 0}}, "all methods": {"on_each_member's_sign": {"agree": 2, "disagree": 0}, "on_each_pair's_order": {"agree": 1, "disagree": 0}}, "HSE06-D3(BJ) against r²SCAN+rVV10": {"on_each_member's_sign": {"agree": 2, "disagree": 0}, "on_each_pair's_order": {"agree": 1, "disagree": 0}, "mean_difference": -0.005, "mean_absolute_difference_as_percent_of_the_mean_size": 1.6, "mean_absolute_difference_in_changes_between_members_as_percent_of_their_mean_size": 14.6}, "rev-vdW-DF2 against r²SCAN+rVV10": {"on_each_member's_sign": {"agree": 2, "disagree": 0}, "on_each_pair's_order": {"agree": 1, "disagree": 0}, "mean_difference": -0.085, "mean_absolute_difference_as_percent_of_the_mean_size": 4.0, "mean_absolute_difference_in_changes_between_members_as_percent_of_their_mean_size": 6.3}, "ωB97M-V against r²SCAN+rVV10": {"on_each_member's_sign": {"agree": 2, "disagree": 0}, "on_each_pair's_order": {"agree": 1, "disagree": 0}, "mean_difference": 0.065, "mean_absolute_difference_as_percent_of_the_mean_size": 3.1, "mean_absolute_difference_in_changes_between_members_as_percent_of_their_mean_size": 27.1}, "RPBE against r²SCAN+rVV10": {"on_each_member's_sign": {"agree": 2, "disagree": 0}, "on_each_pair's_order": {"agree": 1, "disagree": 0}, "mean_difference": 0.775, "mean_absolute_difference_as_percent_of_the_mean_size": 36.4, "mean_absolute_difference_in_changes_between_members_as_percent_of_their_mean_size": 14.6}}}, {"quantity": "the largest rise on the whole way from the reactants to the products, any desorption included, in eV", "methods_and_checks": [{"for": ["Ge, at a surface Ge atom"], "about": "Plane-wave PAW DFT on slabs in the DFT code, with no zero-point terms. A learned potential proposed the structures, r²SCAN+rVV10 converged them, and any other method is a single point on those. This sort of step hasn't been checked against measurements. Where 17 of our saddles' energies from the gas were set against experiments, mostly for small molecules on silicon and metals, r²SCAN+rVV10 was off by 0.38 eV on average (70% of their mean size), and too low in 16. On the same structures the error was 0.30 eV (55%) in rev-vdW-DF2, 0.28 eV (51%) in RPBE. RPBE has no dispersion term, so can put a state that dispersion binds, as it does a large adsorbed molecule, far too high. The methods' agreement is therefore also counted without it."}, {"for": ["Si, at a surface Si atom"], "about": "Plane-wave PAW DFT on slabs in the DFT code, with no zero-point terms. A learned potential proposed the structures, r²SCAN+rVV10 converged them, and any other method is a single point on those. This sort of step hasn't been checked against measurements. Where 17 of our saddles' energies from the gas were set against experiments, mostly for small molecules on silicon and metals, r²SCAN+rVV10 was off by 0.38 eV on average (70% of their mean size), and too low in 16. On the same structures the error was 0.30 eV (55%) in rev-vdW-DF2, 0.28 eV (51%) in RPBE. RPBE has no dispersion term, so can put a state that dispersion binds, as it does a large adsorbed molecule, far too high. The methods' agreement is therefore also counted without it. A value “on a cluster” is a hybrid's on the slab, corrected to the named method on a cluster that is cut from it, and so isn't independent of that hybrid's."}], "members": [{"member": "Ge, at a surface Ge atom", "r²SCAN+rVV10": 1.89, "HSE06-D3(BJ)": 1.92, "rev-vdW-DF2": 1.82, "RPBE": 2.79, "ωB97M-V": 2.02}, {"member": "Si, at a surface Si atom", "note": "Its own record lists a doubt.", "r²SCAN+rVV10": 2.37, "CCSD(T) on a cluster": 2.51, "HSE06-D3(BJ)": 2.33, "rev-vdW-DF2": 2.27, "RPBE": 3.31, "ωB97M-V": 2.37}], "agreement": {"margin": 0.03, "all methods but RPBE and CCSD(T) on a cluster": {"on_each_member's_sign": {"agree": 2, "disagree": 0}, "on_each_pair's_order": {"agree": 1, "disagree": 0}}, "all methods": {"on_each_member's_sign": {"agree": 2, "disagree": 0}, "on_each_pair's_order": {"agree": 1, "disagree": 0}}, "HSE06-D3(BJ) against r²SCAN+rVV10": {"on_each_member's_sign": {"agree": 2, "disagree": 0}, "on_each_pair's_order": {"agree": 1, "disagree": 0}, "mean_difference": -0.005, "mean_absolute_difference_as_percent_of_the_mean_size": 1.6, "mean_absolute_difference_in_changes_between_members_as_percent_of_their_mean_size": 14.6}, "rev-vdW-DF2 against r²SCAN+rVV10": {"on_each_member's_sign": {"agree": 2, "disagree": 0}, "on_each_pair's_order": {"agree": 1, "disagree": 0}, "mean_difference": -0.085, "mean_absolute_difference_as_percent_of_the_mean_size": 4.0, "mean_absolute_difference_in_changes_between_members_as_percent_of_their_mean_size": 6.3}, "ωB97M-V against r²SCAN+rVV10": {"on_each_member's_sign": {"agree": 2, "disagree": 0}, "on_each_pair's_order": {"agree": 1, "disagree": 0}, "mean_difference": 0.065, "mean_absolute_difference_as_percent_of_the_mean_size": 3.1, "mean_absolute_difference_in_changes_between_members_as_percent_of_their_mean_size": 27.1}, "RPBE against r²SCAN+rVV10": {"on_each_member's_sign": {"agree": 2, "disagree": 0}, "on_each_pair's_order": {"agree": 1, "disagree": 0}, "mean_difference": 0.92, "mean_absolute_difference_as_percent_of_the_mean_size": 43.2, "mean_absolute_difference_in_changes_between_members_as_percent_of_their_mean_size": 8.3}}}, {"quantity": "the saddle's energy from the gas, in eV", "methods_and_checks": [{"for": ["Ge, at a surface Ge atom"], "about": "Plane-wave PAW DFT on slabs in the DFT code, with no zero-point terms. A learned potential proposed the structures, r²SCAN+rVV10 converged them, and any other method is a single point on those. This sort of step hasn't been checked against measurements. Where 17 of our saddles' energies from the gas were set against experiments, mostly for small molecules on silicon and metals, r²SCAN+rVV10 was off by 0.38 eV on average (70% of their mean size), and too low in 16. On the same structures the error was 0.30 eV (55%) in rev-vdW-DF2, 0.28 eV (51%) in RPBE. RPBE has no dispersion term, so can put a state that dispersion binds, as it does a large adsorbed molecule, far too high. The methods' agreement is therefore also counted without it."}, {"for": ["Si, at a surface Si atom"], "about": "Plane-wave PAW DFT on slabs in the DFT code, with no zero-point terms. A learned potential proposed the structures, r²SCAN+rVV10 converged them, and any other method is a single point on those. This sort of step hasn't been checked against measurements. Where 17 of our saddles' energies from the gas were set against experiments, mostly for small molecules on silicon and metals, r²SCAN+rVV10 was off by 0.38 eV on average (70% of their mean size), and too low in 16. On the same structures the error was 0.30 eV (55%) in rev-vdW-DF2, 0.28 eV (51%) in RPBE. RPBE has no dispersion term, so can put a state that dispersion binds, as it does a large adsorbed molecule, far too high. The methods' agreement is therefore also counted without it. A value “on a cluster” is a hybrid's on the slab, corrected to the named method on a cluster that is cut from it, and so isn't independent of that hybrid's."}], "members": [{"member": "Ge, at a surface Ge atom", "r²SCAN+rVV10": 1.67, "HSE06-D3(BJ)": 1.62, "rev-vdW-DF2": 1.61, "RPBE": 2.79, "ωB97M-V": 1.75}, {"member": "Si, at a surface Si atom", "note": "Its own record lists a doubt.", "r²SCAN+rVV10": 2.16, "CCSD(T) on a cluster": 2.26, "HSE06-D3(BJ)": 2.05, "rev-vdW-DF2": 2.05, "RPBE": 3.31, "ωB97M-V": 2.12}], "agreement": {"margin": 0.03, "all methods but RPBE and CCSD(T) on a cluster": {"on_each_member's_sign": {"agree": 2, "disagree": 0}, "on_each_pair's_order": {"agree": 1, "disagree": 0}}, "all methods": {"on_each_member's_sign": {"agree": 2, "disagree": 0}, "on_each_pair's_order": {"agree": 1, "disagree": 0}}, "HSE06-D3(BJ) against r²SCAN+rVV10": {"on_each_member's_sign": {"agree": 2, "disagree": 0}, "on_each_pair's_order": {"agree": 1, "disagree": 0}, "mean_difference": -0.08, "mean_absolute_difference_as_percent_of_the_mean_size": 4.2, "mean_absolute_difference_in_changes_between_members_as_percent_of_their_mean_size": 12.2}, "rev-vdW-DF2 against r²SCAN+rVV10": {"on_each_member's_sign": {"agree": 2, "disagree": 0}, "on_each_pair's_order": {"agree": 1, "disagree": 0}, "mean_difference": -0.085, "mean_absolute_difference_as_percent_of_the_mean_size": 4.4, "mean_absolute_difference_in_changes_between_members_as_percent_of_their_mean_size": 10.2}, "ωB97M-V against r²SCAN+rVV10": {"on_each_member's_sign": {"agree": 2, "disagree": 0}, "on_each_pair's_order": {"agree": 1, "disagree": 0}, "mean_difference": 0.02, "mean_absolute_difference_as_percent_of_the_mean_size": 3.1, "mean_absolute_difference_in_changes_between_members_as_percent_of_their_mean_size": 24.5}, "RPBE against r²SCAN+rVV10": {"on_each_member's_sign": {"agree": 2, "disagree": 0}, "on_each_pair's_order": {"agree": 1, "disagree": 0}, "mean_difference": 1.14, "mean_absolute_difference_as_percent_of_the_mean_size": 59.3, "mean_absolute_difference_in_changes_between_members_as_percent_of_their_mean_size": 6.1}}}, {"quantity": "the adsorption energy, in eV", "methods_and_checks": [{"for": ["Ge, at a surface Ge atom"], "about": "Plane-wave PAW DFT on slabs in the DFT code, with no zero-point terms. A learned potential proposed the structures, r²SCAN+rVV10 converged them, and any other method is a single point on those. This sort of step hasn't been checked against measurements. Where 17 of our saddles' energies from the gas were set against experiments, mostly for small molecules on silicon and metals, r²SCAN+rVV10 was off by 0.38 eV on average (70% of their mean size), and too low in 16. On the same structures the error was 0.30 eV (55%) in rev-vdW-DF2, 0.28 eV (51%) in RPBE. RPBE has no dispersion term, so can put a state that dispersion binds, as it does a large adsorbed molecule, far too high. The methods' agreement is therefore also counted without it."}, {"for": ["Si, at a surface Si atom"], "about": "Plane-wave PAW DFT on slabs in the DFT code, with no zero-point terms. A learned potential proposed the structures, r²SCAN+rVV10 converged them, and any other method is a single point on those. This sort of step hasn't been checked against measurements. Where 17 of our saddles' energies from the gas were set against experiments, mostly for small molecules on silicon and metals, r²SCAN+rVV10 was off by 0.38 eV on average (70% of their mean size), and too low in 16. On the same structures the error was 0.30 eV (55%) in rev-vdW-DF2, 0.28 eV (51%) in RPBE. RPBE has no dispersion term, so can put a state that dispersion binds, as it does a large adsorbed molecule, far too high. The methods' agreement is therefore also counted without it. A value “on a cluster” is a hybrid's on the slab, corrected to the named method on a cluster that is cut from it, and so isn't independent of that hybrid's."}], "members": [{"member": "Ge, at a surface Ge atom", "r²SCAN+rVV10": -0.23, "HSE06-D3(BJ)": -0.3, "rev-vdW-DF2": -0.21, "RPBE": 0.16, "ωB97M-V": -0.27}, {"member": "Si, at a surface Si atom", "note": "Its own record lists a doubt.", "r²SCAN+rVV10": -0.21, "CCSD(T) on a cluster": -0.25, "HSE06-D3(BJ)": -0.29, "rev-vdW-DF2": -0.21, "RPBE": 0.13, "ωB97M-V": -0.25}], "agreement": {"margin": 0.03, "all methods but RPBE and CCSD(T) on a cluster": {"on_each_member's_sign": {"agree": 2, "disagree": 0}, "on_each_pair's_order": {"agree": 0, "disagree": 0, "too_close_to_tell": 1}}, "all methods": {"on_each_member's_sign": {"agree": 0, "disagree": 2}, "on_each_pair's_order": {"agree": 0, "disagree": 0, "too_close_to_tell": 1}}, "HSE06-D3(BJ) against r²SCAN+rVV10": {"on_each_member's_sign": {"agree": 2, "disagree": 0}, "on_each_pair's_order": {"agree": 0, "disagree": 0, "too_close_to_tell": 1}, "mean_difference": -0.075, "mean_absolute_difference_as_percent_of_the_mean_size": 34.1, "mean_absolute_difference_in_changes_between_members_as_percent_of_their_mean_size": null}, "rev-vdW-DF2 against r²SCAN+rVV10": {"on_each_member's_sign": {"agree": 2, "disagree": 0}, "on_each_pair's_order": {"agree": 0, "disagree": 0, "too_close_to_tell": 1}, "mean_difference": 0.01, "mean_absolute_difference_as_percent_of_the_mean_size": 4.5, "mean_absolute_difference_in_changes_between_members_as_percent_of_their_mean_size": null}, "ωB97M-V against r²SCAN+rVV10": {"on_each_member's_sign": {"agree": 2, "disagree": 0}, "on_each_pair's_order": {"agree": 0, "disagree": 0, "too_close_to_tell": 1}, "mean_difference": -0.04, "mean_absolute_difference_as_percent_of_the_mean_size": 18.2, "mean_absolute_difference_in_changes_between_members_as_percent_of_their_mean_size": null}, "RPBE against r²SCAN+rVV10": {"on_each_member's_sign": {"agree": 0, "disagree": 2}, "on_each_pair's_order": {"agree": 0, "disagree": 0, "too_close_to_tell": 1}, "mean_difference": 0.365, "mean_absolute_difference_as_percent_of_the_mean_size": 165.9, "mean_absolute_difference_in_changes_between_members_as_percent_of_their_mean_size": null}}}, {"quantity": "the reaction energy, in eV", "methods_and_checks": [{"for": ["Ge, at a surface Ge atom"], "about": "Plane-wave PAW DFT on slabs in the DFT code, with no zero-point terms. A learned potential proposed the structures, r²SCAN+rVV10 converged them, and any other method is a single point on those. This sort of step hasn't been checked against measurements. Where 17 of our saddles' energies from the gas were set against experiments, mostly for small molecules on silicon and metals, r²SCAN+rVV10 was off by 0.38 eV on average (70% of their mean size), and too low in 16. On the same structures the error was 0.30 eV (55%) in rev-vdW-DF2, 0.28 eV (51%) in RPBE. RPBE has no dispersion term, so can put a state that dispersion binds, as it does a large adsorbed molecule, far too high. The methods' agreement is therefore also counted without it."}, {"for": ["Si, at a surface Si atom"], "about": "Plane-wave PAW DFT on slabs in the DFT code, with no zero-point terms. A learned potential proposed the structures, r²SCAN+rVV10 converged them, and any other method is a single point on those. This sort of step hasn't been checked against measurements. Where 17 of our saddles' energies from the gas were set against experiments, mostly for small molecules on silicon and metals, r²SCAN+rVV10 was off by 0.38 eV on average (70% of their mean size), and too low in 16. On the same structures the error was 0.30 eV (55%) in rev-vdW-DF2, 0.28 eV (51%) in RPBE. RPBE has no dispersion term, so can put a state that dispersion binds, as it does a large adsorbed molecule, far too high. The methods' agreement is therefore also counted without it. A value “on a cluster” is a hybrid's on the slab, corrected to the named method on a cluster that is cut from it, and so isn't independent of that hybrid's."}], "members": [{"member": "Ge, at a surface Ge atom", "r²SCAN+rVV10": -0.75, "HSE06-D3(BJ)": -0.8, "rev-vdW-DF2": -0.71, "RPBE": -0.53, "ωB97M-V": -0.88}, {"member": "Si, at a surface Si atom", "note": "Its own record lists a doubt.", "r²SCAN+rVV10": -0.3, "CCSD(T) on a cluster": -0.41, "HSE06-D3(BJ)": -0.37, "rev-vdW-DF2": -0.3, "RPBE": -0.12, "ωB97M-V": -0.37}], "agreement": {"margin": 0.03, "all methods but RPBE and CCSD(T) on a cluster": {"on_each_member's_sign": {"agree": 2, "disagree": 0}, "on_each_pair's_order": {"agree": 1, "disagree": 0}}, "all methods": {"on_each_member's_sign": {"agree": 2, "disagree": 0}, "on_each_pair's_order": {"agree": 1, "disagree": 0}}, "HSE06-D3(BJ) against r²SCAN+rVV10": {"on_each_member's_sign": {"agree": 2, "disagree": 0}, "on_each_pair's_order": {"agree": 1, "disagree": 0}, "mean_difference": -0.06, "mean_absolute_difference_as_percent_of_the_mean_size": 11.4, "mean_absolute_difference_in_changes_between_members_as_percent_of_their_mean_size": 4.4}, "rev-vdW-DF2 against r²SCAN+rVV10": {"on_each_member's_sign": {"agree": 2, "disagree": 0}, "on_each_pair's_order": {"agree": 1, "disagree": 0}, "mean_difference": 0.02, "mean_absolute_difference_as_percent_of_the_mean_size": 3.8, "mean_absolute_difference_in_changes_between_members_as_percent_of_their_mean_size": 8.9}, "ωB97M-V against r²SCAN+rVV10": {"on_each_member's_sign": {"agree": 2, "disagree": 0}, "on_each_pair's_order": {"agree": 1, "disagree": 0}, "mean_difference": -0.1, "mean_absolute_difference_as_percent_of_the_mean_size": 19.0, "mean_absolute_difference_in_changes_between_members_as_percent_of_their_mean_size": 13.3}, "RPBE against r²SCAN+rVV10": {"on_each_member's_sign": {"agree": 2, "disagree": 0}, "on_each_pair's_order": {"agree": 1, "disagree": 0}, "mean_difference": 0.2, "mean_absolute_difference_as_percent_of_the_mean_size": 38.1, "mean_absolute_difference_in_changes_between_members_as_percent_of_their_mean_size": 8.9}}}]}